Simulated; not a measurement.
{"formula": "LaSnOS2", "space_group": "P4/nmm", "property": "electric field gradients and quadrupole couplings", "method": {"name": "r²SCAN", "program": "dft", "known_error": "In our tests on 74 crystals, 83 quadrupole couplings of various elements lay typically 10% from the measured ones, and within 25% four times in five, though small ones can be far off."}, "notes": ["The gradients are for atoms at rest. Vzz is the tensor's principal value of largest size. A coupling is the size of eQVzz/h, for the isotope's tabulated quadrupole moment Q (Stone, IAEA, INDC(NDS)-0833, 2021). A site's number counts its element's sites in the structure's order.", "Spin–orbit coupling is left out, which can move the gradients at and beside Sn. In our tests it moved some heavy elements' by next to nothing, and Bi's in Bi₂Se₃ by over half."], "caution": "Some of these results are doubtful; see the notes after them.", "values": {"sites": {"La": {"Vzz_1e21_V_per_m2": 7.31, "asymmetry": 0.0, "Vzz_axis": "along c", "isotope": "139La", "quadrupole_coupling_size_MHz": 36.4, "highest_NQR_line_MHz": 7.81}, "Sn": {"Vzz_1e21_V_per_m2": -19.8, "asymmetry": 0.0}, "O": {"Vzz_1e21_V_per_m2": 1.36, "asymmetry": 0.0, "isotope": "17O", "quadrupole_coupling_size_MHz": 0.841, "highest_NQR_line_MHz": 0.252}, "S1": {"Vzz_1e21_V_per_m2": -11.5, "asymmetry": 0.0, "isotope": "33S", "quadrupole_coupling_size_MHz": 19.3, "highest_NQR_line_MHz": 9.63}, "S2": {"Vzz_1e21_V_per_m2": 12.1, "asymmetry": 0.0, "isotope": "33S", "quadrupole_coupling_size_MHz": 20.3, "highest_NQR_line_MHz": 10.2}}}, "structure": {"origin_choice": 2, "cell": {"a": 3.962, "c": 13.731}, "sites": [["La", "2c", 0.25, 0.25, 0.0935], ["Sn", "2c", 0.25, 0.25, 0.6215], ["O", "2a", 0.75, 0.25, 0], ["S", "2c", 0.25, 0.25, 0.3999], ["S", "2c", 0.25, 0.25, 0.7977]], "relaxed_in": "r²SCAN", "starting_structure": "a calculated one from the Alexandria database"}, "ground_state": {"method": "r²SCAN", "program": "dft", "energy_above_hull_meV_per_atom": 81, "magnetic_order": "none"}, "notes_on_the_results": {"notes": ["At Sn, O, S1 and S2, a coarser mesh of k-points may change the gradient by up to a quarter, or by 0.04 × 10²¹ V/m² where it is small."]}, "run_times": {"this_property": ["r²SCAN single point with electric field gradients (10 atoms, 1,800 k-points): 12 s on 16 vCPUs (AMD EPYC).", "r²SCAN single point with electric field gradients (10 atoms, 864 k-points): 24 s on 4 vCPUs (AMD EPYC).", "Together these used 4.8 vCPU-minutes."]}}